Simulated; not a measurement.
{"formula": "Cs5Br4Cl", "space_group": "I4/mmm", "property": "relaxed structure and formation energy", "method": {"name": "r²SCAN+rVV10", "program": "dft"}, "notes": ["A learned potential took the relaxation's first steps, and DFT finished it. No distortion of lower symmetry was looked for, except any that an order of spins or orbitals brings, so the crystal may be unstable against one.", "The hull is built from a list of measured and predicted phases of these elements, in the same method. Most of those were relaxed by a learned potential and then loosely by DFT, which in a few left the potential's cell as it was.", "A label such as Cs1 counts that element's sites, in the structure's order.", "The formation energy is relative to bcc Cs, solid Br₂ and Cl₂ molecules.", "The gap of a halide in r²SCAN+rVV10 is typically 25 to 35% too narrow, by our tests."], "values": {"formation_energy_eV_per_atom": -2.071, "energy_above_hull_meV_per_atom": 45, "cohesive_energy_eV_per_atom": 3.18, "band_gap_eV": 4.88, "gap_is_direct": true, "least_direct_gap_eV": 4.88, "density_g_per_cm3": 3.68, "volume_Å3_per_atom": 46.02, "magnetic_order": "none", "dimensions_of_bonding": 3, "is_polar": false, "nearest_neighbours_Å": {"Cs–Cl": 3.49, "Cs–Br": 3.57}, "neighbours": {"Cs1": "2 Br at 3.57 Å and 4 Cl at 3.59 Å [CsBr₂Cl₄ octahedron]", "Cs2": "6 Br (4 at 3.59, 1 at 3.60 and 1 at 3.62 Å) [CsBr₆ octahedron]", "Cs3": "1 Cl at 3.49 Å and 5 Br (4 at 3.59 and 1 at 3.63 Å) [CsClBr₅ octahedron]", "Br1": "6 Cs (1 at 3.57, 4 at 3.59 and 1 at 3.60 Å)", "Br2": "6 Cs (4 at 3.59, 1 at 3.62 and 1 at 3.63 Å)", "Cl": "6 Cs (2 at 3.49 and 4 at 3.59 Å)"}, "lowest_mixture_of_other_formulas": [{"formula": "CsBr", "space_group": "Pm-3m", "share_of_atoms": 0.8, "formation_energy_eV_per_atom": -2.06, "structure_is_from": "the Materials Project"}, {"formula": "CsCl", "space_group": "Pm-3m", "share_of_atoms": 0.2, "formation_energy_eV_per_atom": -2.341, "structure_is_from": "the Materials Project"}], "energy_above_that_mixture_meV_per_atom": 45}, "structure": {"cell": {"a": 5.07, "c": 35.805}, "sites": [["Cs", "2a", 0, 0, 0], ["Cs", "4e", 0, 0, 0.2001], ["Cs", "4e", 0, 0, 0.4026], ["Br", "4e", 0, 0, 0.0996], ["Br", "4e", 0, 0, 0.3012], ["Cl", "2b", 0, 0, 0.5]], "relaxed_in": "r²SCAN+rVV10", "before_relaxation": {"source": "a calculated one from the Alexandria database", "space_group": "I4/mmm", "cell": {"a": 5.183, "c": 36.557}, "sites": [["Cs", "2a", 0, 0, 0], ["Cs", "4e", 0, 0, 0.1997], ["Cs", "4e", 0, 0, 0.4037], ["Br", "4e", 0, 0, 0.0997], ["Br", "4e", 0, 0, 0.3008], ["Cl", "2b", 0, 0, 0.5]]}}, "notes_on_the_results": {"notes": ["Another structure of this formula, one from Alexandria in space group Immm, lies 1 meV per atom below the crystal, which counts as a tie, and its volume is about 2% larger.", "No moments survive from a start with parallel spins.", "The band gap is direct, at Γ. The valence bands are as high at the zone-boundary point k = (0, 0, 1), to within 0.01 eV. Here k is in the reciprocal axes of the conventional cell."], "on_the_method": {"known_error": "On compounds with a large volume per atom in our tests, it missed measured formation enthalpies by 0.06 eV per atom and volumes by 1.7% on average. Its competing phases and elements may have used any of our builds. Put on one zero, their energies agreed within 0.13 meV per atom in nine of ten, but about one magnetic run in fifty ended in another state."}}, "run_times": {"relaxation_and_ground_state": ["The learned potential PET-MAD, first guess at the structure, which DFT may not use (10 atoms): 13 s on 4 vCPUs (Intel Xeon).", "r²SCAN+rVV10 single point (10 atoms, 25 k-points, spin-polarised): 18 s on 4 vCPUs (Intel Xeon).", "r²SCAN+rVV10 relaxation (10 atoms, 25 k-points, 6 steps): 21 s on 4 vCPUs (Intel Xeon).", "r²SCAN+rVV10 relaxation (10 atoms, 128 k-points, 2 steps): 9 s on 16 vCPUs (Intel Xeon).", "r²SCAN+rVV10 single point with band energies, 2 runs (10 atoms, 25 k-points): 15 s (bands at 13 k-points) and 19 s (bands at 29 k-points) on 4 vCPUs (Intel Xeon).", "Together these used 8.1 vCPU-minutes."]}}